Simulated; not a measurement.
{"material": "amorphous SiO₂/largely crystalline HfO₂ with an oxide layer of 75% Ge and 25% Sc", "family": "dipole layers between amorphous silica and largely crystalline hafnia", "design": {"dopant": "Ge", "codopant": "Sc", "share": 25}, "added_cations_1e14_per_cm2": {"Ge": 5.44, "Sc": 1.81}, "method": "Learned potentials made this structure. NEP89 quenched the two films, and PET-MAD relaxed them, and then, with every mass set to 25 u, melted the middle of the stack at 5000 K, held it at 3200 K for 4.5 ps, cooled it to 1400 K in 9 ps and then to 100 K, and relaxed it. r²SCAN at 500 eV (PAW, Γ point, dipole correction) then relaxed it for up to 12 steps, towards 0.12 eV/Å. Atoms tagged 0 stayed where the potentials put them, and those tagged 2 moved as one body. The undoped stacks' and crystalline oxides' values were calculated beforehand in the DFT code, with the same PAW files. A threshold shift is the vacuum step of a blank, which is the same stack with a layer of HfO₂, less this stack's.", "check_against_measurements": "This method missed its check: for six elements, differences between mean shifts were 0.32 V off, where 0.25 was allowed and predicting no change gives 0.44. That supports a large change's direction, and not its size. The other quantities are unchecked. No measured shift was compared for Ge. Measured with Sc alone, in other stacks: −0.05 V for a whole film of its oxide, with fixed charge taken out (Adachi et al., ECS Transactions 11(4), 157, 2007).", "limits": "There is no silicon channel, gate metal or fixed charge, and the layer was put at the interface by hand. The potentials have no explicit long-range electrostatics. PET-MAD's energies favour large dipoles more than r²SCAN's do, so it probably exaggerates differences between layers. The slab's free faces can set its gap. The melt's height is fixed by an assumed volume for each oxide, which the added thickness mostly repeats.", "note": "This is one small glass. Its step scatters from glass to glass by 0.6 to 1.2 V, depending on the layer, so only the mean of many is a prediction. A state's shares are as the DFT code divides it among the atoms, and another division would give other shares.", "zero_of_the_shifts": "The blank only adds HfO₂ to HfO₂, which should shift nothing, yet its vacuum step lies 0.26 ± 0.05 V from that of the stack with no layer, for an unknown cause. So the zero of these shifts is unsure by about that much, and those from the blank were mostly more negative than the measured ones. This layer's mean shift is negative from the blank and positive from the stack with no layer, so the calculation doesn't show which way it moves a threshold.", "threshold_shift_of_all_cells_V": {"mean": -0.176, "standard_error": 0.079, "cells": 125, "mean_from_the_stack_with_no_layer": 0.093}, "r2SCAN": {"vacuum_step_hafnia_less_silica_eV": -1.483, "slab_gap_eV": 3.507, "highest_filled_state_shares": {"Si": 0.0, "O": 0.94, "Hf": 0.0, "Ge": 0.06, "Sc": 0.0}, "lowest_empty_state_shares": {"Si": 0.01, "O": 0.52, "Hf": 0.26, "Ge": 0.15, "Sc": 0.06}, "threshold_shift_V": 0.631, "largest_force_left_eV_per_angstrom": 0.019, "dopants": {"Ge": {"effective_coordination_number": 4.03, "oxygen_bond_angstrom": 1.768, "share_of_its_oxygens_on_Si": 0.16, "share_of_its_oxygens_on_Hf": 0.58}, "Sc": {"effective_coordination_number": 4.87, "oxygen_bond_angstrom": 2.102, "share_of_its_oxygens_on_Si": 0.0, "share_of_its_oxygens_on_Hf": 0.9}}, "Si_O_Si_bridges": 46, "oxygens_on_one_Si": 4, "O_O_bonds": 0}, "structure_from_the_learned_potentials": {"cell_angstrom": [10.5, 10.5, 29.0], "elements": "Si O Si O O O O O O Si O O O O Si Si O Si O Si O O O O Si O Si Si O O Si O O Si Si Si O O O Si O Si O O O Si Si Si Si O O O O O O O O O O O Si Si O O Si O O Si O O O O O O O Hf Hf O O Hf O O O Hf O O Hf O Hf O O Hf O Hf O O Hf Hf O O Hf O O Hf O O O O Hf Hf Hf O O O O O Hf O Hf O O O O O O O O Hf Hf O O O Hf Hf Hf O O O O O O Hf Hf O O Ge O Ge Sc O O O O O O O O O O Ge Ge Ge Sc O O Ge O", "tags": "00010100001101010001111001111001111101100101001000011001000111011110001111212111112121212121211111221211212122221112212222211211122122121222122211111111111111111111111", "positions_angstrom": [[9.522, 5.212, 6.342], [1.116, 10.161, 7.553], [8.882, 2.516, 6.335], [1.781, 9.541, 11.504], [2.77, 6.05, 5.51], [8.069, 3.257, 12.268], [8.828, 3.955, 5.558], [6.67, 3.954, 8.908], [2.35, 8.626, 5.628], [1.227, 9.735, 5.963], [10.053, 8.203, 12.333], [9.225, 5.645, 12.424], [7.623, 1.512, 6.068], [5.337, 7.73, 10.24], [9.323, 7.994, 6.282], [3.263, 4.427, 9.099], [2.025, 3.406, 5.247], [4.542, 7.228, 8.793], [2.175, 1.933, 7.298], [2.697, 0.313, 11.053], [8.422, 1.244, 10.639], [0.677, 1.821, 9.398], [2.048, 1.728, 11.529], [5.944, 7.46, 7.974], [6.15, 8.318, 6.594], [4.401, 0.363, 14.092], [8.861, 7.185, 12.779], [9.713, 7.994, 9.36], [2.797, 0.29, 9.424], [8.635, 5.38, 7.71], [1.447, 2.0, 5.841], [7.063, 9.626, 10.381], [6.078, 2.32, 10.746], [6.928, 8.024, 10.592], [9.218, 4.218, 11.658], [1.188, 2.787, 10.647], [1.71, 0.561, 5.12], [4.188, 3.129, 9.295], [3.597, 7.697, 14.673], [3.375, 7.465, 6.078], [9.518, 6.581, 5.5], [7.348, 1.952, 11.663], [7.717, 8.217, 6.174], [4.028, 5.811, 9.449], [3.365, 7.484, 7.703], [2.111, 4.739, 6.223], [1.002, 8.106, 11.576], [8.258, 4.146, 8.685], [6.875, 0.624, 7.234], [3.033, 4.495, 7.519], [9.944, 7.774, 7.788], [9.446, 2.396, 15.116], [0.122, 3.423, 11.674], [5.924, 9.937, 6.686], [8.842, 2.826, 7.933], [9.682, 9.57, 9.8], [4.935, 7.755, 5.623], [0.576, 4.932, 6.722], [10.242, 9.147, 5.594], [0.556, 7.472, 10.124], [8.315, 10.416, 9.715], [5.715, 2.718, 9.258], [5.98, 1.523, 8.227], [8.227, 7.396, 9.762], [4.901, 1.209, 12.816], [8.937, 4.467, 10.088], [7.381, 7.602, 12.138], [1.67, 0.915, 8.45], [10.326, 1.927, 5.963], [8.086, 10.448, 8.079], [1.97, 4.077, 10.005], [4.212, 0.344, 11.602], [8.377, 3.386, 19.803], [8.432, 8.641, 19.882], [1.354, 4.452, 23.876], [1.399, 10.338, 18.111], [8.359, 5.897, 22.346], [9.905, 0.779, 18.221], [8.729, 8.788, 16.809], [10.06, 7.342, 19.787], [6.328, 7.405, 15.438], [1.45, 0.868, 20.028], [6.602, 2.061, 21.87], [10.042, 2.197, 19.698], [1.347, 2.009, 23.813], [1.437, 3.98, 16.331], [3.103, 3.304, 23.452], [1.112, 6.047, 20.12], [6.604, 3.311, 23.456], [4.83, 3.441, 20.082], [4.857, 9.703, 23.872], [3.085, 2.431, 19.849], [10.101, 7.304, 21.855], [5.076, 9.153, 14.665], [8.302, 0.869, 20.217], [0.252, 8.785, 18.633], [8.236, 10.102, 18.517], [4.836, 10.387, 18.35], [6.607, 10.031, 22.059], [8.36, 9.709, 23.87], [6.604, 2.297, 19.743], [3.107, 4.775, 22.06], [1.589, 9.132, 16.44], [6.708, 7.425, 19.824], [10.103, 10.03, 22.048], [6.459, 3.7, 18.219], [3.102, 2.054, 21.864], [9.903, 6.183, 18.011], [4.857, 0.646, 22.35], [10.107, 8.558, 23.438], [1.355, 0.643, 22.337], [10.096, 2.058, 21.858], [3.139, 9.305, 18.567], [3.461, 1.51, 17.991], [8.375, 6.082, 20.162], [8.355, 2.016, 23.822], [4.857, 5.894, 22.349], [6.702, 6.24, 18.261], [3.108, 8.556, 23.442], [6.617, 7.309, 21.864], [3.11, 7.303, 21.86], [3.109, 10.027, 22.052], [4.851, 4.455, 23.88], [6.544, 1.108, 12.782], [4.675, 9.484, 16.502], [1.356, 7.261, 23.808], [4.823, 0.878, 20.172], [1.169, 4.993, 18.369], [8.218, 4.84, 18.226], [8.366, 7.265, 23.82], [6.606, 4.782, 22.066], [4.669, 5.748, 16.744], [8.355, 0.65, 22.344], [1.356, 5.889, 22.342], [4.976, 4.982, 18.633], [4.85, 2.012, 23.826], [1.251, 3.386, 19.776], [4.862, 7.262, 23.818], [8.356, 4.46, 23.877], [10.106, 4.776, 22.056], [4.984, 6.257, 20.165], [6.612, 8.559, 23.448], [10.102, 3.305, 23.448], [1.358, 9.703, 23.863], [6.233, 9.032, 18.767], [2.347, 6.615, 13.963], [2.895, 4.961, 13.794], [0.036, 2.781, 16.263], [3.188, 7.996, 16.866], [4.047, 2.934, 15.621], [6.697, 0.955, 18.168], [1.941, 6.618, 17.493], [7.004, 9.697, 14.624], [3.117, 4.004, 18.222], [7.74, 5.065, 16.264], [2.023, 7.095, 12.31], [4.408, 2.755, 12.898], [5.716, 4.846, 14.298], [8.839, 7.377, 14.404], [6.177, 5.658, 15.79], [7.82, 8.394, 15.376], [2.787, 2.786, 16.781], [0.256, 7.621, 16.559], [0.947, 6.786, 14.933], [1.382, 1.576, 16.731], [4.239, 3.929, 14.164], [9.989, 3.545, 17.882]]}, "structure_after_r2SCAN": {"cell_angstrom": [10.5, 10.5, 29.0], "elements": "Si O Si O O O O O O Si O O O O Si Si O Si O Si O O O O Si O Si Si O O Si O O Si Si Si O O O Si O Si O O O Si Si Si Si O O O O O O O O O O O Si Si O O Si O O Si O O O O O O O Hf Hf O O Hf O O O Hf O O Hf O Hf O O Hf O Hf O O Hf Hf O O Hf O O Hf O O O O Hf Hf Hf O O O O O Hf O Hf O O O O O O O O Hf Hf O O O Hf Hf Hf O O O O O O Hf Hf O O Ge O Ge Sc O O O O O O O O O O Ge Ge Ge Sc O O Ge O", "tags": "00010100001101010001111001111001111101100101001000011001000111011110001111212111112121212121211111221211212122221112212222211211122122121222122211111111111111111111111", "positions_angstrom": [[9.522, 5.212, 6.342], [1.116, 10.161, 7.553], [8.882, 2.516, 6.335], [1.751, 9.38, 11.528], [2.77, 6.05, 5.51], [8.049, 3.137, 12.307], [8.828, 3.955, 5.558], [6.67, 3.954, 8.908], [2.35, 8.626, 5.628], [1.227, 9.735, 5.963], [9.984, 8.085, 12.415], [9.179, 5.533, 12.428], [7.623, 1.512, 6.068], [5.316, 7.712, 10.238], [9.323, 7.994, 6.282], [3.259, 4.409, 9.104], [2.025, 3.406, 5.247], [4.542, 7.228, 8.793], [2.175, 1.933, 7.298], [2.638, 0.18, 11.065], [8.375, 1.189, 10.645], [0.667, 1.808, 9.388], [1.992, 1.601, 11.539], [5.944, 7.46, 7.974], [6.15, 8.318, 6.594], [4.379, -0.109, 14.067], [8.78, 7.056, 12.804], [9.696, 7.943, 9.37], [2.75, 0.228, 9.438], [8.635, 5.38, 7.71], [1.447, 2.0, 5.841], [7.055, 9.566, 10.366], [6.048, 2.302, 10.775], [6.913, 7.971, 10.589], [9.184, 4.106, 11.67], [1.19, 2.721, 10.666], [1.71, 0.561, 5.12], [4.199, 3.124, 9.279], [3.388, 7.208, 14.836], [3.375, 7.465, 6.078], [9.518, 6.581, 5.5], [7.289, 1.85, 11.691], [7.717, 8.217, 6.174], [4.01, 5.807, 9.445], [3.365, 7.484, 7.703], [2.111, 4.739, 6.223], [0.932, 7.965, 11.654], [8.258, 4.146, 8.685], [6.875, 0.624, 7.234], [3.033, 4.495, 7.519], [9.944, 7.774, 7.788], [9.146, 1.7, 15.356], [0.105, 3.342, 11.683], [5.924, 9.937, 6.686], [8.842, 2.826, 7.933], [9.666, 9.516, 9.818], [4.935, 7.755, 5.623], [0.576, 4.932, 6.722], [10.242, 9.147, 5.594], [0.492, 7.372, 10.18], [8.304, 10.37, 9.713], [5.724, 2.711, 9.274], [5.98, 1.523, 8.227], [8.208, 7.343, 9.755], [4.865, 0.874, 12.88], [8.921, 4.398, 10.106], [7.33, 7.504, 12.128], [1.67, 0.915, 8.45], [10.326, 1.927, 5.963], [8.086, 10.448, 8.079], [1.992, 4.014, 10.043], [4.162, 0.159, 11.589], [8.106, 2.735, 19.995], [8.163, 7.988, 20.052], [1.075, 3.785, 24.071], [1.132, 9.674, 18.305], [8.08, 5.23, 22.541], [9.641, 0.123, 18.437], [8.493, 8.206, 17.0], [9.788, 6.683, 19.978], [6.15, 6.946, 15.57], [1.195, 0.22, 20.22], [6.323, 1.394, 22.065], [9.78, 1.552, 19.892], [1.069, 1.341, 24.009], [1.138, 3.361, 16.517], [2.824, 2.637, 23.648], [0.837, 5.393, 20.308], [6.325, 2.644, 23.652], [4.556, 2.821, 20.274], [4.578, 9.035, 24.068], [2.827, 1.794, 20.044], [9.822, 6.637, 22.05], [4.857, 8.692, 14.824], [8.025, 0.22, 20.419], [0.022, 8.122, 18.854], [7.956, 9.471, 18.722], [4.571, 9.779, 18.524], [6.328, 9.364, 22.255], [8.081, 9.042, 24.066], [6.328, 1.671, 19.94], [2.828, 4.108, 22.256], [1.332, 8.514, 16.634], [6.433, 6.798, 20.027], [9.825, 9.363, 22.244], [6.188, 3.083, 18.414], [2.823, 1.387, 22.06], [9.639, 5.552, 18.194], [4.578, -0.022, 22.546], [9.828, 7.891, 23.634], [1.076, -0.025, 22.533], [9.817, 1.391, 22.054], [2.897, 8.671, 18.732], [3.266, 0.947, 18.157], [8.1, 5.429, 20.356], [8.076, 1.349, 24.017], [4.578, 5.226, 22.544], [6.442, 5.62, 18.474], [2.83, 7.889, 23.638], [6.338, 6.642, 22.059], [2.832, 6.635, 22.055], [2.83, 9.36, 22.247], [4.572, 3.787, 24.076], [6.504, 0.918, 12.763], [4.383, 8.999, 16.642], [1.078, 6.594, 24.004], [4.539, 0.244, 20.367], [0.902, 4.369, 18.546], [7.953, 4.211, 18.416], [8.088, 6.598, 24.016], [6.327, 4.115, 22.262], [4.419, 5.324, 16.977], [8.076, -0.018, 22.539], [1.077, 5.221, 22.537], [4.712, 4.373, 18.819], [4.571, 1.344, 24.022], [0.992, 2.739, 19.947], [4.583, 6.595, 24.014], [8.077, 3.792, 24.073], [9.827, 4.108, 22.252], [4.718, 5.61, 20.366], [6.333, 7.892, 23.644], [9.824, 2.638, 23.644], [1.079, 9.035, 24.059], [5.936, 8.393, 18.96], [2.125, 6.214, 14.038], [2.665, 4.554, 13.815], [-0.238, 2.128, 16.464], [2.968, 7.365, 17.021], [3.715, 2.452, 15.743], [6.435, 0.332, 18.374], [1.672, 6.0, 17.649], [6.768, 9.298, 14.849], [2.859, 3.412, 18.391], [7.467, 4.547, 16.464], [1.883, 6.908, 12.438], [4.286, 2.374, 13.065], [5.418, 4.433, 14.531], [8.68, 7.127, 14.432], [5.931, 5.222, 16.006], [7.626, 7.976, 15.507], [2.519, 2.202, 16.962], [0.024, 6.996, 16.718], [0.735, 6.287, 15.035], [1.134, 0.964, 16.967], [3.961, 3.506, 14.329], [9.711, 2.902, 18.084]]}, "run_times": ["melt and quench of 2 cells with the learned potential PET-MAD, 64 runs (167 atoms): 2,068 to 11,118 s each on 4 vCPUs (AMD EPYC, Intel Xeon).", "r²SCAN relaxation, 128 runs (167 atoms): 99 to 1,210 s each on 16 vCPUs (AMD EPYC, Intel Xeon).", "HSE06 single point, 4 runs (167 atoms): 429 to 736 s each on 16 vCPUs (AMD EPYC)."]}